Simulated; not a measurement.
{"formula": "Gd2O3", "space_group": "P-3m1", "property": "band gap and magnetic moments under pressure", "method": {"name": "r²SCAN, from cells of slightly less and more volume with the shape and atoms relaxed, at 0 K", "program": "dft", "known_error": "In our tests of r²SCAN on nine mostly stiff crystals without moments, the gap's dE/d ln V was on average 1.0 eV from the measured one and its dE/dP 7 meV per GPa, though a soft crystal's error per GPa can be many times that, and those tests say nothing of a magnet's slopes."}, "notes": ["The remaining notes are on the crystal's structure and ground state.", "A real form can lie above another if it is made at high pressure or temperature. DFT can also misrank two forms, as r²SCAN puts rutile above anatase, and hcp Co above bcc.", "The gap in r²SCAN is typically 20 to 30% too narrow, by our tests.", "r²SCAN can choose the wrong magnetic order, or give one to a crystal that really has none."], "caution": "Some of these results are doubtful; see the notes after them.", "structure": {"cell": {"a": 3.726, "c": 5.903}, "sites": [["Gd", "2d", "1/3", "2/3", 0.2481], ["O", "1a", 0, 0, 0], ["O", "2d", "1/3", "2/3", 0.6458]], "relaxed_in": "r²SCAN", "starting_structure": "a calculated one from the Materials Project"}, "values": {"gap_slope_with_pressure_meV_per_GPa": 11.9, "gap_slope_with_log_volume_eV": -1.67, "least_direct_gap_slope_with_log_volume_eV": null, "log_moment_slope_with_log_volume": 0.02, "hydrostatic_bulk_modulus_GPa": 140}, "measured": ["Measured on Gd2O3 (Ia-3): bulk modulus 125 GPa (powder, equation of state).", "Measured on Gd2O3 (cubic C-type, Ia-3): bulk modulus 134 GPa (pressure derivative fixed at 4)."], "ground_state": {"method": "r²SCAN", "program": "dft", "energy_above_hull_meV_per_atom": 30, "band_gap_eV": 4.34, "magnetic_order": "antiferromagnetic"}, "notes_on_the_results": {"notes": ["With 2% less and more volume (steps of 0.02 in ln V), and the shape and atoms relaxed, in the same magnetic order, the pressure changes by +2.91 and −2.70 GPa, which is a bulk modulus of 140 GPa. Each 1% of volume changes a by 0.22% and c by 0.56%.", "The r²SCAN gap changes by +31 meV when squeezed and by −36 meV when stretched, so dE/d ln V is −1.67 eV and dE/dP is 11.9 meV per GPa.", "The least direct gap changes by +51 meV when squeezed and by −71 meV when stretched. Those make no single slope. The squeezed side alone gives a dE/d ln V of −2.57 eV and the stretched side −3.56, and neither counts as a result.", "The integral of the spin density's size, which is 2.82 μB per atom, changes by −0.04% when squeezed and by +0.04% when stretched, so d ln m/d ln V is 0.02.", "The remaining notes are on the crystal's structure and ground state.", "The crystal lies 30 meV per atom above another structure of this formula, a measured one (COD 4004084) in space group Ia-3."]}, "run_times": {"this_property": ["r²SCAN relaxation in a fixed cell, 7 runs (10 atoms, 288 k-points, spin-polarised): from 12 s (1 step) to 85 s (4 steps) on 16 vCPUs, summing to 5.1 min.", "r²SCAN single point with band energies, 3 runs (10 atoms, 288 k-points, bands at 76 k-points, spin-polarised): 10 to 36 s each on 16 vCPUs (AMD EPYC), summing to 58 s.", "Together these used 97 vCPU-minutes."]}}